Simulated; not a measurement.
{"formula": "Ba2InSbSe5", "space_group": "Cmc2_1", "property": "spontaneous polarisation and its reversal", "method": {"name": "r²SCAN+rVV10, with a search for a non-polar structure from which the Berry phase could be followed, at 0 K", "program": "The DFT code, with our own scripts for that search", "known_error": "In our tests on eight crystals a second program repeated the reference's energy within about 4 meV per atom, but those references all had sound paths to their crystals, and lay less than 200 meV per atom above them."}, "notes": ["The reference was relaxed with its symmetry held, and is given with its own axes, origin and order of sites.", "The search went on to far references, which take a large shear, or a shift of over 1.2 Å for some atom or 0.56 Å as a root mean square.", "Of two far references that were found, DFT was given only the one that a learned potential, PET-OMat, chose after relaxing each itself. No value here is the potential's.", "The values leave out spin–orbit coupling.", "The remaining notes are on the crystal's structure and ground state.", "Without spin–orbit coupling, a narrow gap in r²SCAN+rVV10 of a compound of Sb, Te, Hg or Tl can be too wide as well as too narrow."], "caution": "Some of these results are doubtful; see the notes after them.", "structure": {"cell": {"a": 4.304, "b": 19.022, "c": 13.157}, "sites": [["Ba", "4a", 0, 0.1134, 0], ["Ba", "4a", 0, 0.1297, 0.3788], ["In", "4a", 0, 0.4393, 0.2418], ["Sb", "4a", 0, 0.218, 0.6658], ["Se", "4a", 0, 0.0439, 0.6306], ["Se", "4a", 0, 0.2836, 0.0252], ["Se", "4a", 0, 0.3104, 0.3213], ["Se", "4a", 0, 0.3545, 0.687], ["Se", "4a", 0, 0.4963, 0.9121]], "relaxed_in": "r²SCAN+rVV10", "starting_structure": "a measured one from the Crystallography Open Database"}, "values": {"spontaneous_polarisation_μC_per_cm2": null, "switching_barrier_upper_bound_meV_per_atom": null, "polar_well_depth_upper_bound_meV_per_atom": null, "ideal_switching_field_upper_bound_MV_per_cm": null, "reference_energy_above_the_crystal_meV_per_atom": 101, "reference_structure": {"space_group": "Cmcm", "cell": {"a": 4.605, "b": 18.744, "c": 12.226}, "sites": [["Ba", "8f", 0, 0.3894, 0.0528], ["In", "4c", 0, 0.0898, 0.25], ["Sb", "4c", 0, 0.7286, 0.25], ["Se", "4a", 0, 0, 0], ["Se", "4c", 0, 0.5273, 0.25], ["Se", "4c", 0, 0.8623, 0.25], ["Se", "8f", 0, 0.2016, 0.1014]]}}, "ground_state": {"method": "r²SCAN+rVV10", "program": "dft", "energy_above_hull_meV_per_atom": 0, "magnetic_order": "none"}, "notes_on_the_results": {"notes": ["No polarisation or barrier is given. The reference is a non-polar structure halfway to the reversed crystal, but it has no gap, or one under 0.15 eV, in r²SCAN+rVV10 (whose gaps are usually too narrow). Each atom is taken straight to a nearby place of its kind in the reversed copy, so routes on which a group turns far, and most on which layers slide, aren't tried.", "With no path to it, a reference this high says little of how firmly the crystal is polar, and no depth is given for the polar well.", "A far one, in space group C2/c, lies 234 meV per atom above the crystal. It gives no polarisation, since it has no gap, or one under 0.15 eV, in r²SCAN+rVV10 (whose gaps are usually too narrow)."]}, "run_times": {"this_property": ["r²SCAN+rVV10 relaxation, 4 runs (18 atoms): from 22 s (20 k-points, 9 steps) to 42 s (80 k-points, 7 steps) on 16 vCPUs (AMD EPYC), summing to 2.0 min.", "r²SCAN+rVV10 single point, 2 runs (18 atoms): 28 s (192 k-points) and 29 s (180 k-points) on 16 vCPUs (AMD EPYC).", "r²SCAN+rVV10 single point with band energies, 3 runs (18 atoms, 120 k-points): from 16 s (bands at 11 k-points) to 36 s (bands at 100 k-points) on 16 vCPUs (AMD EPYC), summing to 68 s.", "The learned potential PET-OMat, screening of polarisation-switching paths (18 atoms, 2 paths): 18 s on 4 vCPUs (Intel Xeon).", "Together these used 66 vCPU-minutes."]}}